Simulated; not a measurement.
{"formula": "NiNb3S6", "space_group": "P6_322", "property": "electric field gradients and quadrupole couplings", "method": {"name": "r²SCAN", "program": "our DFT code", "known_error": "In our tests on 74 crystals, none a known magnet or with a U, 83 quadrupole couplings lay typically 10% from the measured ones, but small ones can be far off, and in four salts with nearly degenerate d orbitals Fe's Mössbauer splittings were mostly 1.6 to 3 times too large."}, "notes": ["The gradients are for atoms at rest. Vzz is the tensor's principal value of largest size. A coupling is the size of eQVzz/h, for the isotope's tabulated quadrupole moment Q (Stone, IAEA, INDC(NDS)-0833, 2021). A site's number counts its element's sites in the structure's order.", "The gradient at Ni is less sure than the known error says. In our repeats of gradients over 0.3 × 10²¹ V/m² that passed our other checks, our DFT code's and VASP's sizes differed by over a quarter at 17 of 48 sites of Ni and 12 of 44 of Ir, against 4% of all others.", "The gradients are those of the magnetic state, whose order, uneven filling of the orbitals or slight distortion can give a site a gradient or an asymmetry that the structure's symmetry forbids. Where it makes a site's atoms differ, the largest is given. An NQR line leaves out the hyperfine field of that order, which would split it.", "The remaining notes are on the crystal's structure and ground state.", "Without a U, r²SCAN can turn an insulating sulfide or selenide with moments into a metal, as r²SCAN did GaV₄S₈ in our tests, though most such metals had no gap in HSE06 either.", "r²SCAN can give a metal moments that are too large, or that the real one lacks, and can choose the wrong order."], "caution": "Some of these results are doubtful; see the notes after them.", "values": {"sites": {"Ni": {"Vzz_1e21_V_per_m2": -1.04, "asymmetry": 0.17, "isotope": "61Ni", "quadrupole_coupling_size_MHz": 4.07, "highest_NQR_line_MHz": 2.04}, "Nb1": {"Vzz_1e21_V_per_m2": -2.38, "asymmetry": 0.05, "Vzz_axis": "along c", "isotope": "93Nb", "quadrupole_coupling_size_MHz": 18.4, "highest_NQR_line_MHz": 3.07}, "Nb2": {"Vzz_1e21_V_per_m2": -2.97, "asymmetry": 0.03, "Vzz_axis": "along c", "isotope": "93Nb", "quadrupole_coupling_size_MHz": 22.9, "highest_NQR_line_MHz": 3.82}, "S": {"Vzz_1e21_V_per_m2": 4.21, "asymmetry": 0.42, "isotope": "33S", "quadrupole_coupling_size_MHz": 7.06, "highest_NQR_line_MHz": 3.64}}}, "structure": {"cell": {"a": 5.801, "c": 11.974}, "sites": [["Ni", "2c", "1/3", "2/3", 0.25], ["Nb", "2a", 0, 0, 0], ["Nb", "4f", "1/3", "2/3", 0.5032], ["S", "12i", -0.0022, 0.3321, 0.6301]], "relaxed_in": "r²SCAN", "starting_structure": "a measured one from the Crystallography Open Database"}, "ground_state": {"method": "r²SCAN", "program": "our DFT code", "energy_above_hull_meV_per_atom": 0, "magnetic_order": "antiferromagnetic"}, "notes_on_the_results": {"notes": ["By Löwdin's projections, Nb1's d orbitals hold 4.15 electrons, and dxy + dx²−y² − (dxz + dyz)/2 − dz² is +0.13, with z along the axis of Vzz; Nb2's d orbitals hold 4.14 electrons, and dxy + dx²−y² − (dxz + dyz)/2 − dz² is +0.07, with z along the axis of Vzz. These counts move charge from anions to cations, so they compare only between sites with like neighbours, and to about 0.03 electron. A positive imbalance makes Vzz more positive, but uneven p orbitals, which aren't counted, often outweigh it.", "At Ni and S, a coarser mesh of k-points may change the gradient by up to a quarter, or by 0.04 × 10²¹ V/m² where it is small."]}, "run_times": {"this_property": ["Our DFT code, r²SCAN single point with electric field gradients, 2 runs (40 atoms, spin-polarised): 1.9 min (72 k-points) and 3.1 min (144 k-points) on 16 vCPUs (AMD EPYC).", "Our DFT code, r²SCAN single point (40 atoms, 250 k-points, spin-polarised): 5.8 min on 16 vCPUs (AMD EPYC).", "Together these used 2.9 vCPU-hours."]}}